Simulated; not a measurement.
{"formula": "CrHfN2", "space_group": "R-3m", "property": "magnetic ground state among collinear orders", "method": {"name": "r²SCAN", "program": "dft", "known_error": "On metals of V to Ni other than oxides and halides in our tests, it told rightly whether a magnet has a net moment or is an antiferromagnet in 82 of 96, made strong magnets' net moments 14% too large on average, and gave moments to 13 of 22 that have no magnetic order. Its competing phases and elements may have used any of our builds. Put on one zero, their energies agreed within 0.13 meV per atom in nine of ten, but about one magnetic run in fifty ended in another state."}, "notes": ["The moments are spins alone, and a site's is that within a sphere whose radius is about 0.4 of its atom's shortest bond.", "The values with spin–orbit coupling rest on a further run, with no atom moved and the spins started along c. All the others leave it out.", "Moments that are too large can reverse the polarisation's sign, as they do in iron.", "In our tests r²SCAN made most magnetic metals' net moments too large, a few by over half. A weak moment can be several times too large, and even a large one may not be real.", "r²SCAN puts the magnetic metals Cr, Fe and Co too low in energy beside many of their compounds, so this crystal's energy above the hull may be too high."], "caution": "Some of these results are doubtful; see the notes after them.", "structure": {"cell": {"a": 3.131, "c": 14.413}, "sites": [["Cr", "3a", 0, 0, 0], ["Hf", "3b", 0, 0, 0.5], ["N", "6c", 0, 0, 0.2551]], "relaxed_in": "r²SCAN", "starting_structure": "a calculated one from the Alexandria database"}, "values": {"magnetic_order": "ferromagnetic", "kind_of_order_is_decided_in_this_method": true, "net_moment_μB_per_formula_unit": 2.06, "magnetisation_T": 0.59, "site_moments_μB": {"Cr": 2.08, "Hf": -0.12}, "spin_polarisation_at_fermi_level_percent": -65, "with_spin_orbit": {"sizes_of_spin_moments_μB": {"Cr": 2.08}, "net_spin_moment_μB_per_formula_unit": 2.07}, "without_it_on_the_same_k_points": {"sizes_of_spin_moments_μB": {"Cr": 2.08}, "net_spin_moment_μB_per_formula_unit": 2.06}, "list_of_orders": [{"order": "parallel spins", "energy_meV_per_magnetic_atom": 0}, {"order": "spins opposed in none of the Cr–Cr pairs at 3.13 Å, half at 5.13 Å and none at 5.42 Å", "energy_meV_per_magnetic_atom": 29}, {"order": "spins opposed in none of the Cr–Cr pairs at 3.13 Å, all at 5.13 Å and none at 5.42 Å", "energy_meV_per_magnetic_atom": 58}, {"order": "spins opposed in 1/3 of the Cr–Cr pairs at 3.13 Å, 1/6 at 5.13 Å and 2/3 at 5.42 Å", "energy_meV_per_magnetic_atom": 108}]}, "ground_state": {"method": "r²SCAN", "program": "dft", "energy_above_hull_meV_per_atom": 65}, "notes_on_the_results": {"notes": ["By their coarse meshes of k-points, the list's energies can be several meV off.", "The polarisation is averaged over about 0.1 eV, and is negative since it favours the minority spin.", "This is the lowest state found from 13 collinear starts. The list's distances and energies, per Cr, are from rougher runs with fewer k-points, on the structure relaxed from parallel spins. With the two compared states relaxed and with the full k-points, the best other state of short period (spins opposed in none of the pairs at 3.13 Å, all at 5.13 Å and none at 5.42 Å) lies 52 meV per Cr higher. An order that turns over less often, as with two layers up and two down, or unevenly, as with one spin in four, lies closer to parallel spins, at +31 meV per Cr with the full k-points, but isn't counted as the best other state. The list leaves out further states, from +238 up."]}}